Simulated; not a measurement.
{"formula": "SrFe3(P2O7)2", "space_group": "P2_1/c", "property": "electric field gradients and quadrupole couplings", "method": {"name": "r²SCAN+U (U = 2.5 eV on Fe)", "program": "dft", "known_error": "In our tests on 74 crystals, none a known magnet or with a U, 83 quadrupole couplings lay typically 10% from the measured ones, but small ones can be far off, and in four salts with nearly degenerate d orbitals Fe's Mössbauer splittings were mostly 1.6 to 3 times too large."}, "notes": ["The gradients are for atoms at rest. Vzz is the tensor's principal value of largest size. A coupling is the size of eQVzz/h, for the isotope's tabulated quadrupole moment Q (Stone, IAEA, INDC(NDS)-0833, 2021). A site's number counts its element's sites in the structure's order.", "The gradients are those of the magnetic state, whose order, uneven filling of the orbitals or slight distortion can give a site a gradient or an asymmetry that the structure's symmetry forbids. Where it makes a site's atoms differ, the largest is given. An NQR line leaves out the hyperfine field of that order, which would split it.", "The remaining notes are on the crystal's structure and ground state.", "In our tests on oxides, the gap in r²SCAN with a U missed measured ones by 0.5 eV on average, and was about as often too wide as too narrow.", "r²SCAN+U can choose the wrong magnetic order, or give one to a crystal that really has none."], "caution": "The crystal's structure or ground state is in some doubt; see the notes after the results.", "structure": {"cell": {"a": 7.569, "b": 7.756, "c": 9.605, "beta": 112.14}, "sites": [["Sr", "2a", 0, 0, 0], ["Fe", "2b", 0.5, 0, 0], ["Fe", "4e", 0.3104, 0.1236, 0.4715], ["P", "4e", 0.1026, 0.0544, 0.7033], ["P", "4e", 0.3875, 0.7048, 0.1932], ["O", "4e", 0.0971, 0.5108, 0.8049], ["O", "4e", 0.1171, 0.1789, 0.5876], ["O", "4e", 0.184, 0.6302, 0.1794], ["O", "4e", 0.2245, 0.1116, 0.865], ["O", "4e", 0.3416, 0.6246, 0.6099], ["O", "4e", 0.4713, 0.578, 0.1141], ["O", "4e", 0.5002, 0.7163, 0.3618]], "relaxed_in": "r²SCAN+U (U = 2.5 eV on Fe)", "starting_structure": "a calculated one from the Materials Project"}, "values": {"sites": {"Sr": {"Vzz_1e21_V_per_m2": -3.89, "asymmetry": 0.54, "isotope": "87Sr", "quadrupole_coupling_size_MHz": 28.7, "highest_NQR_line_MHz": 4.66}, "Fe1": {"Vzz_1e21_V_per_m2": 18.3, "asymmetry": 0.17}, "Fe2": {"Vzz_1e21_V_per_m2": 17.7, "asymmetry": 0.24}, "P1": {"Vzz_1e21_V_per_m2": 5.96, "asymmetry": 0.45}, "P2": {"Vzz_1e21_V_per_m2": 5.96, "asymmetry": 0.1}, "O1": {"Vzz_1e21_V_per_m2": 8.69, "asymmetry": 0.31, "Vzz_axis": "towards a neighbouring P", "isotope": "17O", "quadrupole_coupling_size_MHz": 5.38, "highest_NQR_line_MHz": 1.58}, "O2": {"Vzz_1e21_V_per_m2": 8.41, "asymmetry": 0.55, "Vzz_axis": "towards a neighbouring P", "isotope": "17O", "quadrupole_coupling_size_MHz": 5.21, "highest_NQR_line_MHz": 1.48}, "O3": {"Vzz_1e21_V_per_m2": 13.5, "asymmetry": 0.44, "Vzz_axis": "at 20° to its shortest bond (to P)", "isotope": "17O", "quadrupole_coupling_size_MHz": 8.36, "highest_NQR_line_MHz": 2.42}, "O4": {"Vzz_1e21_V_per_m2": 8.5, "asymmetry": 0.32, "Vzz_axis": "towards a neighbouring P", "isotope": "17O", "quadrupole_coupling_size_MHz": 5.26, "highest_NQR_line_MHz": 1.55}, "O5": {"Vzz_1e21_V_per_m2": 8.81, "asymmetry": 0.54, "Vzz_axis": "towards a neighbouring P", "isotope": "17O", "quadrupole_coupling_size_MHz": 5.45, "highest_NQR_line_MHz": 1.56}, "O6": {"Vzz_1e21_V_per_m2": 8.33, "asymmetry": 0.77, "Vzz_axis": "towards a neighbouring P", "isotope": "17O", "quadrupole_coupling_size_MHz": 5.16, "highest_NQR_line_MHz": 1.42}, "O7": {"Vzz_1e21_V_per_m2": 9.53, "asymmetry": 0.51, "Vzz_axis": "towards a neighbouring P", "isotope": "17O", "quadrupole_coupling_size_MHz": 5.9, "highest_NQR_line_MHz": 1.69}}}, "ground_state": {"method": "r²SCAN+U", "program": "dft", "energy_above_hull_meV_per_atom": 0, "magnetic_order": "antiferromagnetic"}, "notes_on_the_results": {"notes": ["By Löwdin's projections, O3's p orbital along the axis of Vzz holds 1.48 electrons, and the two across it 1.81 each on average; O5's p orbital along the axis of Vzz holds 1.57 electrons, and the two across it 1.79 each on average; O7's p orbital along the axis of Vzz holds 1.58 electrons, and the two across it 1.80 each on average. These counts move charge from anions to cations, so they compare only between sites with like neighbours, and to about 0.03 electron. In our tests such counts followed large changes of a gradient, but not always those of about 10%.", "The remaining notes are on the crystal's structure and ground state.", "The electrons with a U may settle in several states, and this is the lowest that a search found in this cell."]}, "run_times": {"this_property": ["r²SCAN+U single point with electric field gradients (44 atoms, 80 k-points, spin-polarised): 3.0 min on 16 vCPUs (AMD EPYC).", "r²SCAN+U single point (44 atoms, 80 k-points, spin-polarised): 3.3 min on 16 vCPUs (AMD EPYC).", "Together these used 1.7 vCPU-hours."]}}